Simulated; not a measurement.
{"formula": "RaBPO5", "space_group": "P3_221", "property": "relaxed structure and formation energy", "method": {"name": "r²SCAN", "program": "dft", "known_error": "On oxides and halides in our tests, it missed measured formation enthalpies by 0.07 eV per atom and volumes by 1% on average."}, "notes": ["A learned potential took the relaxation's first steps, and DFT finished it. No distortion of lower symmetry was looked for, except any that an order of spins or orbitals brings, so the crystal may be unstable against one.", "The values with spin–orbit coupling rest on a further run, with no atom moved. All the others leave it out.", "The hull is built from a list of measured and predicted phases of these elements, in the same method. Most of those were relaxed by a learned potential and then loosely by DFT, which in a few left the potential's cell as it was.", "A label such as O1 counts that element's sites, in the structure's order.", "Our list of phases has no other structure of this formula, so none was compared.", "Nearly all the compounds of Ra from which the hull is built are copies of like elements' compounds, so a missing competing phase is likelier than usual.", "Radium has no stable isotope, so this crystal is radioactive.", "The gap in r²SCAN is typically 20 to 30% too narrow, by our tests."], "values": {"formation_energy_eV_per_atom": -2.868, "energy_above_hull_meV_per_atom": 0, "cohesive_energy_eV_per_atom": 6.02, "band_gap_eV": 6.02, "gap_is_direct": true, "least_direct_gap_eV": 6.02, "density_g_per_cm3": 5.34, "volume_Å3_per_atom": 13.53, "magnetic_order": "none", "formation_energy_with_spin_orbit_eV_per_atom": -2.867, "band_gap_with_spin_orbit_eV": 6.03, "least_direct_gap_with_spin_orbit_eV": 6.03, "dimensions_of_bonding": 3, "is_polar": false, "nearest_neighbours_Å": {"B–O": 1.45, "P–O": 1.5, "Ra–O": 2.78}, "neighbours": {"Ra": "10 O at 2.78 to 3.00 Å", "B": "4 O (2 at 1.45 and 2 at 1.52 Å)", "P": "4 O (2 at 1.50 and 2 at 1.59 Å)", "O1": "2 B at 1.45 Å (130° apart) and 2 Ra at 2.99 Å", "O2": "1 B at 1.52 Å, 1 P at 1.59 Å (B–O–P 127°) and 2 Ra at 2.96 and 3.00 Å", "O3": "1 P at 1.50 Å and 2 Ra at 2.78 and 2.89 Å"}, "lowest_mixture_of_other_formulas": [{"formula": "Ra3BP3O12", "space_group": "Ibca", "share_of_atoms": 0.731, "formation_energy_eV_per_atom": -2.928, "structure_is_by_analogy": true}, {"formula": "RaB8O13", "space_group": "P4_122", "share_of_atoms": 0.211, "formation_energy_eV_per_atom": -2.691, "structure_is_by_analogy": true}, {"formula": "BPO4", "space_group": "I-4", "share_of_atoms": 0.058, "formation_energy_eV_per_atom": -2.48, "structure_is_from": "the Materials Project"}], "energy_above_that_mixture_meV_per_atom": -16}, "structure": {"cell": {"a": 7.271, "c": 7.092}, "sites": [["Ra", "3a", 0.3961, 0, "2/3"], ["B", "3a", 0.91, 0, "2/3"], ["P", "3b", 0.3813, 0, "1/6"], ["O", "3b", 0.9609, 0, "1/6"], ["O", "6c", 0.1336, 0.3137, 0.9643], ["O", "6c", 0.1462, 0.5621, 0.7075]], "relaxed_in": "r²SCAN", "before_relaxation": {"source": "a guess, made by putting other elements into another crystal's structure, with its cell estimated from like compounds, by learned potentials and a fit to DFT's volumes", "space_group": "P3_221", "cell": {"a": 7.281, "c": 7.13}, "sites": [["Ra", "3a", 0.3962, 0, "2/3"], ["B", "3a", 0.9121, 0, "2/3"], ["P", "3b", 0.3808, 0, "1/6"], ["O", "3b", 0.9584, 0, "1/6"], ["O", "6c", 0.132, 0.3116, 0.964], ["O", "6c", 0.1489, 0.5618, 0.7091]]}}, "notes_on_the_results": {"notes": ["Through its 10 O, Ra shares edges with 4 Ra, 4 B and 2 P, and corners with 2 Ra and 4 P. Through its 4 O, B shares edges with 4 Ra, and corners with 2 B (B–O–B 130°) and 2 P. Through its 4 O, P shares edges with 2 Ra, and corners with 4 Ra and 2 B.", "The formation energy is relative to bcc Ra, α-rhombohedral B, black P (measured enthalpies usually start from red P or else from white P, which lies higher) and O₂ molecules.", "The relaxed crystal is itself among the listed phases, one built by analogy with a form of BaBPO₅.", "No moments survive from a start with parallel spins.", "The band gap is direct, at Γ."]}, "run_times": {"relaxation_and_ground_state": ["The learned potential PET-MAD, first guess at the structure, which DFT may not use (24 atoms): 9 s on 4 vCPUs (AMD EPYC).", "r²SCAN single point, 3 runs (24 atoms): from 26 s (3×3×3 k-mesh) to 2.4 min (48 k-points, spin-polarised) on 4 vCPUs (Intel Xeon), summing to 4.0 min.", "r²SCAN relaxation (24 atoms, 48 k-points, 7 steps): 50 s on 16 vCPUs (AMD EPYC).", "r²SCAN single point with band energies (24 atoms, 48 k-points, bands at 39 k-points): 23 s on 16 vCPUs (Intel Xeon).", "r²SCAN single point with band energies (24 atoms, 48 k-points, bands at 3 k-points): 44 s on 4 vCPUs (Intel Xeon).", "r²SCAN+SOC single point with band energies (24 atoms, 3×3×3 k-mesh, bands at 8 k-points): 34 s on 16 vCPUs (AMD EPYC).", "Together these used 48 vCPU-minutes."]}}